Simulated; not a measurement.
{"material": "amorphous SiO₂/largely crystalline HfO₂ with an oxide layer of 75% Al and 25% Ba", "family": "dipole layers between amorphous silica and largely crystalline hafnia", "design": {"dopant": "Ba", "codopant": "Al", "share": 75}, "added_cations_1e14_per_cm2": {"Al": 5.44, "Ba": 1.81}, "method": "Learned potentials made this structure. NEP89 quenched the two films, and PET-MAD relaxed them, and then, with every mass set to 25 u, melted the middle of the stack at 5000 K, held it at 3200 K for 4.5 ps, cooled it to 1400 K in 9 ps and then to 100 K, and relaxed it. r²SCAN at 500 eV (PAW, Γ point, dipole correction) then relaxed it for up to 12 steps, towards 0.12 eV/Å. Atoms tagged 0 stayed where the potentials put them, and those tagged 2 moved as one body. The undoped stacks' and crystalline oxides' values were calculated beforehand in the DFT code, with the same PAW files. A threshold shift is the vacuum step of a blank, which is the same stack with a layer of HfO₂, less this stack's.", "check_against_measurements": "This method missed its check: for six elements, differences between mean shifts were 0.32 V off, where 0.25 was allowed and predicting no change gives 0.44. That supports a large change's direction, and not its size. The other quantities are unchecked. Measured with Al alone, in other stacks: +40 mV for each 10¹⁴/cm² (Suarez-Segovia et al., IEEE Electron Device Letters), and +0.12 V for 0.56 nm of its oxide (Zheng et al., IEEE Transactions on Electron Devices, 2022). No measured shift was compared for Ba.", "limits": "There is no silicon channel, gate metal or fixed charge, and the layer was put at the interface by hand. The potentials have no explicit long-range electrostatics. PET-MAD's energies favour large dipoles more than r²SCAN's do, so it probably exaggerates differences between layers. The slab's free faces can set its gap. The melt's height is fixed by an assumed volume for each oxide, which the added thickness mostly repeats.", "note": "This is one small glass. Its step scatters from glass to glass by 0.6 to 1.2 V, depending on the layer, so only the mean of many is a prediction. A state's shares are as the DFT code divides it among the atoms, and another division would give other shares.", "zero_of_the_shifts": "The blank only adds HfO₂ to HfO₂, which should shift nothing, yet its vacuum step lies 0.26 ± 0.05 V from that of the stack with no layer, for an unknown cause. So the zero of these shifts is unsure by about that much, and those from the blank were mostly more negative than the measured ones.", "threshold_shift_of_all_cells_V": {"mean": -0.43, "standard_error": 0.08, "cells": 127, "mean_from_the_stack_with_no_layer": -0.165}, "r2SCAN": {"vacuum_step_hafnia_less_silica_eV": -1.265, "slab_gap_eV": 4.064, "highest_filled_state_shares": {"Si": 0.03, "O": 0.95, "Hf": 0.0, "Al": 0.01, "Ba": 0.01}, "lowest_empty_state_shares": {"Si": 0.0, "O": 0.4, "Hf": 0.59, "Al": 0.0, "Ba": 0.0}, "threshold_shift_V": -0.108, "largest_force_left_eV_per_angstrom": 0.081, "dopants": {"Al": {"effective_coordination_number": 4.37, "oxygen_bond_angstrom": 1.809, "share_of_its_oxygens_on_Si": 0.5, "share_of_its_oxygens_on_Hf": 0.5}, "Ba": {"effective_coordination_number": 4.76, "oxygen_bond_angstrom": 2.667, "share_of_its_oxygens_on_Si": 0.67, "share_of_its_oxygens_on_Hf": 0.44}}, "Si_O_Si_bridges": 40, "oxygens_on_one_Si": 15, "O_O_bonds": 0}, "structure_from_the_learned_potentials": {"cell_angstrom": [10.5, 10.5, 29.0], "elements": "Si Si Si O Si O Si O O O O Si Si Si Si O O Si O Si Si O O Si O Si O O Si O O Si O Si O Si Si O Si Si Si O O O O O O O O Si O O O O Si O O O O O O O O O O O O O O O O O O Hf Hf O O O O O O O O O Hf O O O O O O O O Hf O O O Hf O Hf O O Hf O Hf Hf Hf O O O Hf O O Hf Hf O O Hf O O Hf Hf O O O Hf Hf O O Hf Hf O Hf O O O O Hf Hf O O Hf O O O Al O Ba O O Al O Ba O O O O Al Al O Al Al O", "tags": "1011110001110111010111011010011010000100011100000101010010010000010101112111121121112221222121112212112211222222221122221121211112112121121212211111111111111111111", "positions_angstrom": [[4.752, 10.396, 12.199], [4.583, 10.281, 6.356], [5.546, 7.635, 11.482], [0.563, 0.334, 11.206], [9.412, 10.205, 14.058], [8.55, 4.032, 10.249], [7.96, 3.932, 8.741], [3.571, 0.845, 5.598], [2.392, 4.998, 7.86], [3.357, 5.222, 12.895], [5.906, 6.938, 9.996], [5.799, 7.229, 14.501], [2.43, 1.911, 6.115], [4.522, 1.612, 14.76], [5.047, 2.652, 10.752], [2.755, 0.891, 9.999], [4.439, 0.126, 7.959], [2.798, 6.392, 11.746], [9.932, 1.533, 7.614], [8.034, 3.45, 11.696], [9.484, 0.648, 11.429], [5.717, 9.25, 11.57], [4.771, 2.489, 9.136], [2.138, 0.592, 11.452], [4.013, 7.435, 11.888], [3.667, 1.329, 8.76], [2.934, 6.187, 10.083], [2.744, 3.464, 5.686], [8.448, 7.494, 6.912], [8.28, 4.342, 12.984], [2.192, 1.76, 12.581], [3.612, 7.319, 6.643], [5.137, 1.129, 11.264], [7.721, 10.218, 6.174], [0.664, 5.128, 5.994], [2.115, 6.365, 8.691], [6.062, 6.389, 8.381], [8.928, 2.073, 12.015], [2.249, 4.91, 6.235], [8.604, 1.15, 8.468], [9.87, 1.815, 6.01], [3.76, 3.414, 11.252], [5.906, 5.622, 14.891], [8.911, 7.109, 10.797], [9.361, 3.34, 5.673], [0.924, 1.578, 5.545], [7.606, 2.42, 8.283], [9.434, 7.773, 8.19], [8.337, 8.736, 5.872], [9.761, 7.028, 9.542], [4.711, 6.505, 7.521], [6.452, 3.267, 11.287], [7.852, 10.403, 7.787], [8.967, 10.008, 12.478], [9.651, 4.77, 6.416], [9.295, 4.494, 7.989], [0.606, 6.288, 9.275], [6.132, 10.405, 5.829], [3.072, 6.178, 5.586], [6.635, 8.254, 15.43], [4.128, 8.732, 6.056], [7.008, 7.414, 7.606], [8.808, 6.131, 6.082], [6.715, 4.896, 8.371], [2.352, 7.602, 7.652], [8.221, 0.492, 14.892], [8.712, 0.802, 5.431], [5.026, 0.438, 13.726], [2.51, 1.845, 7.742], [8.861, 0.622, 9.946], [6.313, 7.2, 12.908], [1.324, 6.717, 12.171], [8.665, 1.694, 23.496], [3.147, 6.95, 19.37], [8.503, 10.393, 19.346], [3.301, 5.215, 15.765], [4.806, 10.41, 18.023], [8.634, 3.445, 21.541], [4.667, 3.55, 18.022], [0.509, 2.158, 15.986], [0.98, 8.68, 23.569], [4.548, 8.584, 19.814], [7.176, 3.606, 17.714], [1.935, 5.27, 19.112], [4.789, 5.182, 22.026], [8.668, 8.686, 23.505], [8.632, 10.433, 21.549], [2.003, 8.635, 19.753], [5.909, 3.436, 21.729], [3.419, 1.687, 23.508], [8.637, 6.944, 21.54], [4.525, 1.728, 19.806], [0.664, 6.939, 21.74], [3.149, 3.437, 19.404], [7.289, 1.571, 19.237], [7.269, 5.128, 19.794], [3.42, 8.677, 23.496], [7.378, 6.935, 23.122], [7.389, 9.881, 17.454], [10.045, 5.19, 22.027], [0.403, 5.214, 16.491], [9.761, 5.213, 19.893], [7.373, 3.44, 23.122], [3.385, 6.916, 21.548], [8.5, 6.947, 19.468], [3.233, 10.477, 19.412], [10.045, 8.685, 22.039], [3.379, 10.439, 21.551], [3.38, 3.427, 21.542], [3.418, 5.173, 23.502], [10.045, 1.688, 22.034], [0.978, 1.688, 23.564], [0.975, 5.188, 23.56], [7.376, 10.437, 23.13], [5.93, 8.614, 18.223], [4.593, 6.869, 17.745], [0.657, 3.438, 21.743], [2.129, 10.434, 23.139], [6.229, 8.683, 23.553], [0.658, 10.435, 21.756], [8.476, 3.386, 19.412], [5.954, 5.178, 18.329], [6.224, 5.186, 23.551], [1.913, 10.422, 17.88], [8.665, 5.194, 23.492], [1.688, 3.929, 15.991], [5.707, 1.804, 17.982], [7.253, 8.726, 19.718], [9.756, 1.606, 19.856], [2.128, 6.93, 23.132], [0.689, 8.742, 18.246], [2.001, 1.687, 19.722], [4.788, 1.687, 22.032], [9.798, 8.743, 19.893], [6.226, 1.693, 23.555], [2.187, 3.015, 17.69], [7.108, 6.874, 17.947], [4.796, 8.681, 22.029], [0.657, 1.631, 18.1], [5.904, 10.437, 21.745], [4.396, 3.141, 14.003], [2.129, 3.434, 23.13], [5.91, 6.932, 21.731], [4.485, 5.275, 19.869], [1.596, 3.485, 14.038], [1.449, 1.625, 14.42], [2.203, 7.539, 17.399], [9.576, 6.665, 13.208], [5.627, 1.78, 15.94], [9.924, 10.39, 17.881], [4.385, 4.917, 14.368], [10.017, 3.48, 18.153], [8.355, 3.071, 15.288], [9.288, 8.81, 14.919], [4.233, 7.555, 14.885], [3.165, 9.983, 12.063], [3.01, 1.364, 15.229], [0.25, 5.257, 18.304], [7.828, 9.478, 15.789], [0.342, 0.376, 14.013], [2.928, 3.405, 12.769], [3.444, 6.913, 16.311], [10.057, 6.979, 18.146]]}, "structure_after_r2SCAN": {"cell_angstrom": [10.5, 10.5, 29.0], "elements": "Si Si Si O Si O Si O O O O Si Si Si Si O O Si O Si Si O O Si O Si O O Si O O Si O Si O Si Si O Si Si Si O O O O O O O O Si O O O O Si O O O O O O O O O O O O O O O O O O Hf Hf O O O O O O O O O Hf O O O O O O O O Hf O O O Hf O Hf O O Hf O Hf Hf Hf O O O Hf O O Hf Hf O O Hf O O Hf Hf O O O Hf Hf O O Hf Hf O Hf O O O O Hf Hf O O Hf O O O Al O Ba O O Al O Ba O O O O Al Al O Al Al O", "tags": "1011110001110111010111011010011010000100011100000101010010010000010101112111121121112221222121112212112211222222221122221121211112112121121212211111111111111111111", "positions_angstrom": [[4.735, 10.33, 12.121], [4.583, 10.281, 6.356], [5.567, 7.586, 11.456], [0.55, 0.247, 11.156], [9.381, 10.126, 13.982], [8.553, 3.99, 10.246], [7.96, 3.932, 8.741], [3.571, 0.845, 5.598], [2.392, 4.998, 7.86], [3.29, 5.197, 12.786], [5.92, 6.91, 9.984], [5.67, 7.212, 14.418], [2.43, 1.911, 6.115], [4.412, 1.605, 14.628], [5.071, 2.59, 10.739], [2.728, 0.85, 9.954], [4.439, 0.126, 7.959], [2.781, 6.417, 11.708], [9.932, 1.533, 7.614], [8.059, 3.395, 11.682], [9.485, 0.604, 11.401], [5.76, 9.194, 11.586], [4.771, 2.489, 9.136], [2.126, 0.499, 11.39], [4.031, 7.415, 11.838], [3.667, 1.329, 8.76], [2.936, 6.169, 10.066], [2.744, 3.464, 5.686], [8.448, 7.494, 6.912], [8.279, 4.326, 12.943], [2.192, 1.663, 12.514], [3.612, 7.319, 6.643], [5.129, 1.037, 11.159], [7.721, 10.218, 6.174], [0.664, 5.128, 5.994], [2.115, 6.365, 8.691], [6.062, 6.389, 8.381], [8.986, 2.04, 12.02], [2.249, 4.91, 6.235], [8.604, 1.15, 8.468], [9.87, 1.815, 6.01], [3.78, 3.354, 11.215], [5.743, 5.625, 14.922], [8.892, 7.045, 10.793], [9.361, 3.34, 5.673], [0.924, 1.578, 5.545], [7.606, 2.42, 8.283], [9.434, 7.773, 8.19], [8.337, 8.736, 5.872], [9.756, 7.025, 9.544], [4.711, 6.505, 7.521], [6.477, 3.155, 11.315], [7.852, 10.403, 7.787], [8.951, 9.937, 12.402], [9.651, 4.77, 6.416], [9.295, 4.494, 7.989], [0.608, 6.3, 9.276], [6.132, 10.405, 5.829], [3.072, 6.178, 5.586], [6.408, 8.327, 15.338], [4.128, 8.732, 6.056], [7.008, 7.414, 7.606], [8.808, 6.131, 6.082], [6.715, 4.896, 8.371], [2.352, 7.602, 7.652], [8.183, 0.484, 14.724], [8.712, 0.802, 5.431], [4.942, 0.421, 13.63], [2.51, 1.845, 7.742], [8.844, 0.618, 9.938], [6.297, 7.093, 12.88], [1.33, 6.83, 12.141], [8.412, 1.73, 23.168], [2.889, 6.991, 19.058], [8.261, 10.43, 19.049], [3.07, 5.24, 15.567], [4.545, 10.449, 17.727], [8.381, 3.481, 21.214], [4.432, 3.563, 17.708], [0.331, 2.158, 15.709], [0.727, 8.716, 23.242], [4.297, 8.62, 19.496], [6.933, 3.621, 17.456], [1.674, 5.331, 18.763], [4.536, 5.219, 21.698], [8.415, 8.723, 23.178], [8.379, 10.47, 21.222], [1.741, 8.667, 19.417], [5.656, 3.472, 21.402], [3.166, 1.723, 23.18], [8.384, 6.981, 21.212], [4.278, 1.764, 19.51], [0.411, 6.975, 21.412], [2.924, 3.485, 19.084], [7.06, 1.62, 19.028], [7.018, 5.178, 19.472], [3.167, 8.714, 23.168], [7.125, 6.972, 22.794], [7.123, 10.014, 17.225], [9.792, 5.227, 21.699], [0.104, 5.249, 16.111], [9.52, 5.247, 19.561], [7.12, 3.476, 22.794], [3.132, 6.952, 21.22], [8.24, 6.986, 19.143], [2.978, 10.502, 19.091], [9.792, 8.722, 21.711], [3.126, 10.476, 21.223], [3.127, 3.463, 21.214], [3.165, 5.21, 23.174], [9.792, 1.724, 21.706], [0.725, 1.725, 23.236], [0.722, 5.224, 23.232], [7.123, 10.474, 22.802], [5.684, 8.665, 17.913], [4.333, 6.921, 17.457], [0.404, 3.474, 21.416], [1.876, 10.47, 22.812], [5.976, 8.72, 23.226], [0.405, 10.472, 21.428], [8.235, 3.44, 19.104], [5.709, 5.214, 17.997], [5.971, 5.223, 23.223], [1.656, 10.462, 17.569], [8.412, 5.231, 23.165], [1.442, 3.98, 15.71], [5.506, 1.824, 17.763], [7.005, 8.757, 19.409], [9.534, 1.654, 19.533], [1.875, 6.966, 22.805], [0.428, 8.78, 17.902], [1.77, 1.72, 19.417], [4.535, 1.724, 21.704], [9.555, 8.779, 19.56], [5.973, 1.729, 23.227], [1.914, 3.087, 17.414], [6.857, 6.916, 17.642], [4.543, 8.718, 21.701], [0.426, 1.66, 17.826], [5.651, 10.473, 21.418], [4.281, 3.139, 13.91], [1.876, 3.47, 22.803], [5.657, 6.968, 21.403], [4.232, 5.307, 19.54], [1.449, 3.454, 13.793], [1.363, 1.558, 14.271], [1.935, 7.594, 17.052], [9.605, 6.593, 13.222], [5.561, 1.775, 15.747], [9.664, 10.431, 17.558], [4.259, 4.905, 14.278], [9.749, 3.527, 17.803], [8.218, 3.056, 15.179], [9.13, 8.756, 14.862], [4.082, 7.541, 14.639], [3.162, 9.883, 11.957], [2.909, 1.361, 15.124], [-0.015, 5.305, 17.961], [7.656, 9.53, 15.616], [0.367, 0.172, 13.969], [2.853, 3.365, 12.649], [3.204, 6.959, 16.03], [9.791, 7.008, 17.807]]}, "run_times": ["melt and quench of 2 cells with the learned potential PET-MAD, 64 runs (163 atoms): 2,420 to 5,878 s each on 4 vCPUs (AMD EPYC, Intel Xeon).", "r²SCAN relaxation, 127 runs (163 atoms): 106 to 1,000 s each on 16 vCPUs (AMD EPYC, Intel Xeon).", "HSE06 single point, 4 runs (163 atoms): 404 to 1,352 s each on 16 vCPUs (AMD EPYC, Intel Xeon)."]}